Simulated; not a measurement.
{"formula": "PrAlO3", "space_group": "R-3c", "property": "the electronic and static permittivities, Born charges and optical vibrations at Γ", "method": {"name": "the dielectric response, starting from the crystal as relaxed in PBE+D3", "program": "our DFT code", "run_in": "PBE+D3", "as_run": ["Our DFT code calculated the response to a field and the vibrations at Γ by perturbation theory in PBE+D3, for the relaxed crystal."], "by_quantity": ["birefringence: PBE+D3, of the electrons alone, at long wavelengths; in size", "refractive index: PBE+D3, of the electrons alone, at long wavelengths"], "in_general": "Perturbation theory gives the electronic permittivity and, except in most magnets, the Born charges. Where it can't take the ground state's functional, another stands in. Harmonic vibrations give the ions' part. Against measurements, r²SCAN's electronic permittivity was typically 5% off (HSE06's 2%), at worst 31% high or 66% low, and the top frequency 3%. Across 120 crystals, r²SCAN's static permittivity was typically 4% off below 20, and 21% above. Our DFT code gives the electrons' response and force constants. A repeat uses VASP. Our own scripts take slopes where runs give only forces or Berry phases, impose symmetry and sum rules, find the modes, and apply Gonze and Lee's formulas.", "caveats": ["Our PAW files hold the 4f electrons of Pr in the core, as those of a trivalent ion, so its 4f moments and levels are left out unless a method treats that shell by name."]}, "notes": ["Our DFT code calculated the response to a field and the vibrations at Γ by perturbation theory in PBE+D3, for the relaxed crystal."], "structure": {"cell": {"a": 5.365, "c": 12.997}, "sites": [["Pr", "6a", 0, 0, 0.25], ["Al", "6b", 0, 0, 0], ["O", "18e", 0.455, 0, 0.25]], "relaxed_in": "PBE+D3", "starting_structure": "a calculated one from the Materials Project"}, "values": {"electronic_permittivity": 4.62, "static_permittivity": 24.3, "refractive_index": 2.15, "birefringence": 0.024, "lowest_optical_vibration_at_Γ_in_cm⁻¹": 54, "highest_vibration_at_Γ_without_the_longitudinal_shift_in_cm⁻¹": 752, "highest_vibration_at_Γ_with_the_longitudinal_shift_in_cm⁻¹": 752}, "notes_on_the_results": {"notes": ["Electronic permittivity ε∞, with the ions held: 4.66 in the plane of a and b and 4.55 along c, with a mean of 4.62. Well below the gap and above the vibrations, the mean gives a refractive index of 2.150, and the birefringence is 0.024, with the lower index for a field along c.", "Born charges in e, as means over directions: Pr +4.29, Al +2.96, O −2.42.", "Static permittivity, with the ions free and the cell held: 21.3 in the plane of a and b and 30.5 along c, with a mean of 24.3. Of the 19.7 that the ions add to the mean, 7.50 comes from the vibration at 197 cm⁻¹ (kinetic energy 52% O, 32% Pr and 16% Al), 7.23 from that at 155 cm⁻¹ (54% O, 34% Pr and 12% Al) and 3.26 from that at 419 cm⁻¹ (60% Al and 39% O). The polar vibrations' mean frequency, weighted by what each adds and taken over inverse squares, is 194 cm⁻¹.", "Optical vibrations at Γ, without the longitudinal shift, run from 54 to 752 cm⁻¹, and number 27. The lowest one's kinetic energy is 88% O and 12% Pr, and the highest one's 100% O. With the field that a long polar wave brings, the polar vibrations reach 728 cm⁻¹ at most, so the highest frequency is still the 752 of one that isn't polar."]}, "run_times": {"this_calculation": ["Our DFT code, PBE+D3 DFPT Γ-point phonons, permittivity and Born charges with their ground state (10 atoms, 108 k-points, 144-point k-mesh for the field's response in a reduced basis): 84 s on 4 vCPUs (AMD EPYC)."]}}